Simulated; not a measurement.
{"formula": "BaGaF5", "space_group": "P2_12_12_1", "property": "Seebeck coefficient against doping and temperature", "of": {"carriers": "electrons"}, "method": {"name": "Boltzmann equation at a constant relaxation time, on HSE06's bands with spin–orbit coupling, as our own script fitted them to its levels and r²SCAN's", "program": "The DFT code and BoltzTraP2 26.3.1", "known_error": "In our only tests with gaps over 1 eV in r²SCAN, on three oxides and TiCoSb, whose gaps reach 2.2 eV, it fell short of all 14 measured coefficients, typically by a third."}, "notes": ["BoltzTraP2 interpolated the bands from 83 k-points that symmetry leaves distinct, and misses further points near the edges by about 1 meV.", "Each mass is that of one parabolic band with as many electrons and the same conductivity or Seebeck coefficient.", "The values without an axis are for grains of all orientations side by side.", "While one sign of carrier conducts, the coefficient depends on how the relaxation time changes with energy, and not on its length. The second set of values has scattering in proportion to the density of states, which in doped crystals missed measurements by more, nearly always falling short, and sometimes had the wrong sign.", "The highest power factor is sought among the dopings of 10¹⁷ to 10²¹ per cm³ that give the coefficient the carriers' own sign, and leave the Fermi level within 0.5 eV of the gap.", "Doping only moves the Fermi level in the static crystal's bands, which is crude at 10²¹ per cm³. Phonon drag and polarons are left out, and whether the crystal can be so doped or so heated isn't calculated.", "The remaining notes are on the crystal's structure and ground state.", "The gap of a halide in r²SCAN is typically 25 to 35% too narrow, by our tests."], "caution": "Some of these results are doubtful; see the notes after them.", "structure": {"cell": {"a": 4.93, "b": 5.679, "c": 13.933}, "sites": [["Ba", "4a", 0.2243, 0.1561, 0.1586], ["Ga", "4a", 0.1802, 0.1428, 0.4152], ["F", "4a", 0.0158, 0.8619, 0.002], ["F", "4a", 0.0356, 0.8945, 0.4846], ["F", "4a", 0.1189, 0.648, 0.1701], ["F", "4a", 0.1612, 0.0731, 0.8295], ["F", "4a", 0.1905, 0.6018, 0.8447]], "relaxed_in": "r²SCAN", "starting_structure": "a measured one from the Crystallography Open Database"}, "values": {"net_doping_per_cm3": [1e+18, 1e+19, 1e+20, 1e+21], "seebeck_coefficient_microvolt_per_K": {"300 K": [-419, -226, -77, null], "600 K": [-509, -313, -136, null], "900 K": [-561, -364, -177, null]}, "seebeck_coefficient_with_scattering_by_density_of_states_microvolt_per_K": {"300 K": [-369, -183, -51, null], "600 K": [-460, -266, -98, null], "900 K": [-511, -315, -133, null]}, "seebeck_coefficient_by_axis_microvolt_per_K": {"a": {"300 K": [-420, -228, -78, null], "600 K": [-510, -314, -137, null], "900 K": [-564, -367, -180, null]}, "b": {"300 K": [-418, -226, -75, null], "600 K": [-508, -312, -135, null], "900 K": [-561, -364, -178, null]}, "c": {"300 K": [-418, -226, -79, null], "600 K": [-509, -313, -135, null], "900 K": [-558, -361, -172, null]}}, "conductivity_over_relaxation_time_1e18_per_ohm_m_s": {"300 K": [0.05, 0.5, 4.8, null], "600 K": [0.049, 0.49, 4.7, null], "900 K": [0.047, 0.47, 4.6, null]}, "conductivity_over_relaxation_time_by_axis_1e18_per_ohm_m_s": {"a": {"300 K": [0.052, 0.52, 5.1, null], "600 K": [0.051, 0.51, 5.1, null], "900 K": [0.051, 0.5, 5.0, null]}, "b": {"300 K": [0.048, 0.48, 4.6, null], "600 K": [0.047, 0.46, 4.5, null], "900 K": [0.045, 0.45, 4.4, null]}, "c": {"300 K": [0.049, 0.49, 4.7, null], "600 K": [0.048, 0.48, 4.7, null], "900 K": [0.046, 0.46, 4.5, null]}}, "fermi_level_above_the_conduction_band_bottom_eV": {"300 K": [-0.06, 0.01, 0.13, null], "600 K": [-0.18, -0.05, 0.12, null], "900 K": [-0.31, -0.13, 0.09, null]}, "conductivity_mass_in_electron_masses": {"300 K": [0.57, 0.57, 0.59, null], "600 K": [0.58, 0.58, 0.59, null], "900 K": [0.6, 0.6, 0.61, null]}, "seebeck_mass_in_electron_masses": {"300 K": [0.56, 0.56, 0.58, null], "600 K": [0.56, 0.56, 0.57, null], "900 K": [0.56, 0.56, 0.56, null]}, "highest_power_factor_over_relaxation_time_1e10_W_per_m_K2_s": {"300 K": 3.1, "600 K": 8.7, "900 K": 15}, "doping_at_that_power_factor_per_cm3": {"300 K": 4e+19, "600 K": 1e+20, "900 K": 2e+20}, "seebeck_coefficient_at_that_power_factor_microvolt_per_K": {"300 K": -131, "600 K": -136, "900 K": -147}, "gap_of_these_bands_eV": 8.52}, "ground_state": {"method": "r²SCAN", "program": "dft", "energy_above_hull_meV_per_atom": 0, "magnetic_order": "none"}, "notes_on_the_results": {"notes": ["The bands are r²SCAN's, corrected by a fit to HSE06's own levels at 36 k-points. Near the edges the fit misses a point that is left out of it by about 4 meV, on average.", "The bands have a gap of 8.52 eV, against a gap of 7.10 eV in r²SCAN with spin–orbit coupling.", "Within 0.3 eV of their bottom, the conduction bands have minima at Γ (one valley). Near the valence band's top the fit misses one of HSE06's own levels by 42 meV.", "A null Seebeck coefficient at one doping is where the Fermi level would lie over 0.5 eV beyond the gap, which wasn't calculated.", "The remaining notes are on the crystal's structure and ground state.", "Learned potentials relaxed some other structures of this formula and put them higher, and DFT didn't calculate them, so one may still be lower."]}, "run_times": {"this_property": ["r²SCAN+SOC single point with band energies, 4 runs (28 atoms, 24 k-points): from 26 s (bands at 6 k-points) to 75 s (bands at 33 k-points) on 16 vCPUs (AMD EPYC), summing to 3.7 min.", "Gaussian-process model of a hybrid's correction to the bands, 3 runs: 1 to 2 s each on 4 vCPUs (AMD EPYC), summing to 5 s.", "HSE06+SOC single point with band energies, 5 runs (28 atoms, 12 k-points, bands at 6 k-points, light settings): 1.9 to 2.3 min each on 32 vCPUs (AMD EPYC), summing to 11 min.", "BoltzTraP2, band interpolation and Boltzmann transport (28 atoms, 72 bands, 83 irreducible k-points): 8 s on 4 vCPUs (AMD EPYC).", "BoltzTraP2, band interpolation and search for valleys (28 atoms, 72 bands, 83 irreducible k-points): 3 s on 4 vCPUs (AMD EPYC).", "Together these used 6.6 vCPU-hours."]}}